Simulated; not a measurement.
{"formula": "Zr2PdGa", "space_group": "Amm2", "property": "Bader charges", "method": {"name": "r²SCAN, with Bader's analysis of the density", "program": "our DFT code", "known_error": "In our tests on over 100 crystals, our DFT code's and VASP's mean charges of an element differed by 0.01 e in the median, and by about 0.3 e at most, in perchlorates, where our DFT code's match a calculation with all the electrons."}, "notes": ["Sites are numbered by element in the order of the structure's list, and are given only where an element's atoms differ by 0.05 e or more.", "A Bader charge is not an oxidation state: in a salt it's usually smaller, and in an alloy it also counts how the atoms share the space.", "Our own script averages the atoms' charges, and gives any maximum of the density on a bond between two like atoms of a non-metal or metalloid to those atoms.", "Electrons between the atoms, as in an electride, count as an atom's unless the density has a maximum there."], "caution": "The crystal's structure or ground state is in some doubt; see the notes after the results.", "structure": {"cell": {"a": 4.222, "b": 3.439, "c": 10.529}, "sites": [["Zr", "2a", 0, 0, 0], ["Zr", "2b", 0.5, 0, 0.3006], ["Pd", "2a", 0, 0, 0.7247], ["Ga", "2b", 0.5, 0, 0.5698]], "relaxed_in": "r²SCAN", "starting_structure": "a calculated one from the Alexandria database"}, "values": {"mean_charges_e": {"Zr": 1.41, "Pd": -1.62, "Ga": -1.2}, "charges_of_unlike_sites_e": {"Zr1": 1.36, "Zr2": 1.46}, "mean_basin_volumes_Å3": {"Zr": 15.9, "Pd": 23.4, "Ga": 21.2}}, "ground_state": {"method": "r²SCAN", "program": "our DFT code", "energy_above_hull_meV_per_atom": 65, "magnetic_order": "ferromagnetic", "kind_of_order_is_decided_in_this_method": false}, "notes_on_the_results": {"notes": ["The remaining notes are on the crystal's structure and ground state.", "The magnetic order is undecided, since the lowest states are too close to rank with confidence. DFT often gives a metal weak moments that the real one lacks, so this one's may not be real."]}, "run_times": {"this_property": ["Our DFT code, r²SCAN single point with Bader charges (4 atoms, 3,000 k-points, spin-polarised): 61 s on 16 vCPUs (AMD EPYC)."]}}